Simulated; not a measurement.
{"defect": "N in place of O", "place": "5.6 Å into the amorphous SiO₂ from interface 1, the metal face, (0001), of Al₀.₂₅Ga₀.₇₅N under SiO₂", "stack": "SiO₂ on the polar faces of Al₀.₂₅Ga₀.₇₅N", "series": ["N on the O site of amorphous SiO₂ in a stack of SiO₂ on the polar faces of Al₀.₂₅Ga₀.₇₅N, by its depth at interface 1, the metal face, (0001), of Al₀.₂₅Ga₀.₇₅N under SiO₂"], "model": "The clean cell has 266 atoms and is 11.5 × 11.5 Å in the plane. It repeats 12 Å of Al₀.₂₅Ga₀.₇₅N and 13 Å of amorphous SiO₂, with no vacuum. In the plane the Al₀.₂₅Ga₀.₇₅N has r²SCAN's lattice constant of GaN (a = 3.184 Å). About a quarter of each plane's cations are Al, at random, but its band edges are an ordered alloy's. The film is one small, fully bonded network of about 2.3 g/cm³, which stands in for the glass. Interface 1 has nine Ga–O and three Al–O bonds to the film. Interface 2 has seven N–Si and four N–Ga bonds to the film, with four Ga atoms in the film beside it. Both faces' bonding was chosen by counting electrons, to fill every bond and to offset the crystal's polarisation. The cell has one threefold Al atom and three threefold O atoms. The cell began with the bonds of a model of SiO₂ on the polar faces of GaN. That is one of 48 networks that were annealed by switching bonds under a model of springs, with six H atoms on chosen sorts of site. The learned potential PET-MAD relaxed the lowest, and r²SCAN chose among eight for a low energy, a clean gap, a small field in the channel and a usual density. The cell was aged until 47 anneals and pushes with PET-MAD proposed nothing that r²SCAN put 0.01 eV lower. r²SCAN then relaxed its atoms and its period. A real interface has many local structures, and this is only one.", "method": "Plane-wave PAW DFT in our DFT code, with waves that fade out about a cutoff of 510 eV and end at 561, the one k-point (¼, ¼, ¼) and 0.01 eV of Gaussian smearing. The meta-GGA r²SCAN and the screened hybrid HSE06 each relaxed all the atoms, at a fixed lattice. The learned potential PET-MAD, which knows no charge, relaxed 46 starts near this site and proposed 8 forms. Rough neutral single points, and then the relaxed states' orbitals, suggested which charges could be stable with the Fermi level between about -1.0 and 5.3 eV on HSE06's scale below. No charge past ±4 was tried, nor past ±2 in a cell that differs from the clean one only by an O atom or an added H. This case is an exception, as its search went on to +5. r²SCAN relaxed the likeliest forms, and some that were built by rule, with the charge +5, +3, +2, +1, 0 or −1. In each charge that it held, it also relaxed any new form among the lowest two that another learned potential found from those forms and 32 or more distortions. That search had two rounds, whose starts and forms are counted together, repeats included. The second had more and other distortions, and handed up to twice as many forms to r²SCAN. There were also starts with the guest bonded to nearby O atoms, as nitrite, sulfite or selenite, and with any H of its own as a proton beside it. In the end, in the model of the images, one Gaussian and its dipole were replaced, unless that gave a lower energy, by three Gaussian charges of either sign, at the defect's centre and 4 Å above and below it, which add up to its own and are fitted to the far atoms' potential. The forms were then ranked again. HSE06 relaxed the lowest of them and further starts, with the charge +5, +3, +2, +1, 0 or −1. Each charge's lowest state was then solved again, in every functional, with a free spin and a search for lower electronic states. A charge counts only if it stays at the defect. Its periodic images are removed by this study's own solution of Komsa and Pasquarello's model, with a Gaussian charge and a fitted dipole between layers of calculated permittivity, lined up at the far atoms. As a check, HSE06 relaxed each state again in a cell of twice the area, without that search. A layer's band edges are calculated apart, in the same functional on a k-mesh, and lined up by the potential at its inner atoms. They are the bulk material's, and lack a thin layer's confinement, though a monolayer's are those of the lone sheet. A crystal's have r²SCAN's shift from spin–orbit coupling, which nothing else has, and a glass's lie in the tails of its bands. No energy has vibrations or temperature.", "known_errors": "Against 10 measured levels of dangling bonds at Si and SiC under SiO₂, HSE06 was 0.58 eV off on average (28% of the gap). That failed our check, as it did no better between like cases than predicting no change. On Si its +1/0 levels were on average 0.31 eV too low (28%), and its 0/−1 levels 0.13 eV too high (12%). On SiC those of a C adatom over a second-layer C, which may not be the measured centre, were 2.01 eV too high (62%). On the hollow site, which was tried afterwards, its +1/0 level was 0.43 eV too low (13%), and its 0/−1 level 0.92 eV too high (28%). Against 46 measured levels of main-group defects in bulk crystals, placed in the middle of such stacks' channels, HSE06 gave a value for 43, and was 0.13 eV off on average (7% of the gap). That missed our marks, but beat predicting no change between like cases. Against 24 measured levels of transition metals placed likewise, HSE06 was 0.18 eV off on average (13% of the gap). That passed our check. Against 9 measured levels in insulators, which are less surely assigned, HSE06 gave a value for 7, and was 0.54 eV off on average (8% of the insulator's calculated gap), mostly too low. That missed our marks, but beat predicting no change between like cases. Against 36 measured valence offsets at insulators, HSE06 was 0.73 eV off on average (36% of their size), mostly too low. That missed our marks, but beat predicting no change between like cases. HSE06's isotropic hyperfine couplings were a median of 22% from 9 measured ones. That missed our marks, but beat predicting no change between like cases. This stack's HSE06 barrier for holes from Al₀.₂₅Ga₀.₇₅N into amorphous SiO₂, at its (0001) face, is 2.27 eV (70%) under one laboratory's measurement. A 4×4 k-mesh moved r²SCAN's formation energies of seven defects by up to 0.03 eV (about 1%) in a stack on Si that is 12 Å wide, and a Si vacancy's by 0.18 eV (about 5%) in one of 11 Å. The search for forms had one round unless the method says two, and it can miss a lower one, above all in a glass. After one round, a harder search put some charge over 0.1 eV lower in r²SCAN in 18 of 70 random defects, by 0.55 eV on average (19% of those formation energies) and up to 1.3. After two, a third round did so in 8 of 50 others, by 0.47 eV on average (23% of those formation energies) and up to 1.0. A state with fewer than two unpaired electrons had our DFT code's light search for lower electronic states, and its standard one lowered none of 180 such states. In 139 defects, VASP's r²SCAN levels on the same structures differed by 0.02 eV on average (0.8% of the first layer's HSE06 gap).", "notes": ["The starts as nitrite, in charge +5, lay too high to count or didn't keep that charge at the defect, in HSE06 too.", "The defect may have further levels in its own layer's wider gap, since a charge whose orbital lies in the bands of Al₀.₂₅Ga₀.₇₅N can't be kept on it here."], "conventions": "Edges, levels and orbitals count from each functional's own valence edge of Al₀.₂₅Ga₀.₇₅N, where that layer comes nearest to the defect. A formation energy has the Fermi level there, and exchanges atoms with N₂ molecules and O₂ molecules. Atoms keep their numbers in the clean stack. The near atoms' places count from the defect's centre, with z across the layers. Each is at its periodic image nearest that, so a bond may cross the cell's edge. An IAO charge is an atom's charge in our DFT code's intrinsic atomic orbitals. A distortion includes any shift of whole layers against each other, which so small a cell can exaggerate.", "the_site_in_the_clean_stack_in_HSE06": {"atoms": [{"atom": "O218", "bonds_angstrom": ["Si 1.642", "Si 1.644"], "bond_angles_degrees": [149.6], "iao_charge": -0.92}]}, "band_edges_eV": {"HSE06": {"Al₀.₂₅Ga₀.₇₅N": {"valence": 0.0, "conduction": 3.72}, "amorphous SiO₂": {"valence": -1.02, "conduction": 6.45}}, "HISS": {"Al₀.₂₅Ga₀.₇₅N": {"valence": 0.0, "conduction": 4.6}, "amorphous SiO₂": {"valence": -1.26, "conduction": 7.28}}, "TASK": {"Al₀.₂₅Ga₀.₇₅N": {"valence": 0.0, "conduction": 3.68}, "amorphous SiO₂": {"valence": -0.91, "conduction": 7.58}}, "r²SCAN": {"Al₀.₂₅Ga₀.₇₅N": {"valence": 0.0, "conduction": 2.9}, "amorphous SiO₂": {"valence": -0.74, "conduction": 5.62}}, "G₀W₀ from HSE06, in the bulk crystal, on HSE06's scale, with no like correction to the defect's levels": {"known_error": "G₀W₀'s edges aren't shown to be better than the hybrids'. It has no vertex terms or vibrations, its gap of Si is 1.41 eV, or 26% over the 1.12 measured at room temperature, and a start from r²SCAN made seven crystals' gaps 6 to 15% narrower.", "Al₀.₂₅Ga₀.₇₅N": {"valence": -0.83, "conduction": 3.65}}}, "lowest held charges as the Fermi level rises through the gap of Al₀.₂₅Ga₀.₇₅N": {"HSE06": ["+2", "0", "−1"], "HISS": ["+2", "+1", "0", "−1"], "TASK": ["0", "−1"], "r²SCAN": ["0", "−1"]}, "charge_transition_levels": [{"charges": "+2/+1", "eV": {"HSE06": 0.47, "HISS": 0.68, "TASK": -0.56, "r²SCAN": -0.24}, "against Al₀.₂₅Ga₀.₇₅N": {"in the gap": ["HSE06", "HISS"], "under the valence edge": ["TASK", "r²SCAN"]}, "in_HSE06": {"both_charges_can_be_the_lowest": false, "mass_weighted_distortion_angstrom_root_u": 10.4, "note": "The two charges differ in their bonds, so the distortion and any relaxation energy include that rebonding, which may have a barrier.", "from the edges of Al₀.₂₅Ga₀.₇₅N, eV": {"over_valence": 0.47, "under_conduction": 3.24}, "from the edges of amorphous SiO₂, eV": {"over_valence": 1.5, "under_conduction": 5.97}, "at the fixed atoms of charge +2": {"vertical_level_eV": 2.56, "relaxation_energy_eV": 2.09}, "eV in a cell of twice the area": 0.52}}, {"charges": "+2/0", "eV": {"HSE06": 0.4, "HISS": 0.77, "TASK": -0.33, "r²SCAN": -0.24}, "against Al₀.₂₅Ga₀.₇₅N": {"in the gap": ["HSE06", "HISS"], "under the valence edge": ["TASK", "r²SCAN"]}, "in_HSE06": {"both_charges_can_be_the_lowest": true, "mass_weighted_distortion_angstrom_root_u": 13.5, "note": "The two charges differ in their bonds, so the distortion and any relaxation energy include that rebonding, which may have a barrier.", "from the edges of Al₀.₂₅Ga₀.₇₅N, eV": {"over_valence": 0.4, "under_conduction": 3.32}, "from the edges of amorphous SiO₂, eV": {"over_valence": 1.43, "under_conduction": 6.05}, "eV in a cell of twice the area": 0.43}}, {"charges": "+1/0", "eV": {"HSE06": 0.33, "HISS": 0.86, "TASK": -0.09, "r²SCAN": -0.24}, "against Al₀.₂₅Ga₀.₇₅N": {"in the gap": ["HSE06", "HISS"], "under the valence edge": ["TASK", "r²SCAN"]}, "in_HSE06": {"both_charges_can_be_the_lowest": false, "that without the shift of the whole Al₀.₂₅Ga₀.₇₅N against the rest": 5.8, "note": "The two charges differ in their bonds, so the distortion and any relaxation energy include that rebonding, which may have a barrier.", "from the edges of Al₀.₂₅Ga₀.₇₅N, eV": {"over_valence": 0.33, "under_conduction": 3.39}, "from the edges of amorphous SiO₂, eV": {"over_valence": 1.35, "under_conduction": 6.12}, "at the fixed atoms of charge +1": {"vertical_level_eV": 1.92, "relaxation_energy_eV": 1.59}, "eV in a cell of twice the area": 0.33}}, {"charges": "0/−1", "eV": {"HSE06": 2.58, "HISS": 3.17, "TASK": 2.0, "r²SCAN": 2.02}, "against Al₀.₂₅Ga₀.₇₅N": {"in the gap": ["HSE06", "HISS", "TASK", "r²SCAN"]}, "in_HSE06": {"both_charges_can_be_the_lowest": true, "mass_weighted_distortion_angstrom_root_u": 2.0, "from the edges of Al₀.₂₅Ga₀.₇₅N, eV": {"over_valence": 2.58, "under_conduction": 1.14}, "from the edges of amorphous SiO₂, eV": {"over_valence": 3.61, "under_conduction": 3.87}, "at the fixed atoms of charge 0": {"vertical_level_eV": 3.92, "relaxation_energy_eV": 1.34}, "at the fixed atoms of charge −1": {"vertical_level_eV": 1.3, "relaxation_energy_eV": 1.28}, "eV in a cell of twice the area": 2.57}}], "U = E(q+1) + E(q−1) − 2E(q), in eV, by q": {"+1": {"HSE06": -0.15, "HISS": 0.18, "TASK": 0.46, "r²SCAN": 0.0}, "0": {"HSE06": 2.25, "HISS": 2.31, "TASK": 2.09, "r²SCAN": 2.26}}, "charge_states": [{"charge": "+2", "formation_energy_eV": {"HSE06": 4.26, "HISS": 3.6, "r²SCAN": 5.47}, "in_HSE06": {"net_spin_moment_mu_B": 1, "atoms": [{"atom": "N267", "bonds_angstrom": {"O210": 1.384, "Si199": 1.779, "Si203": 1.91}, "bond_angles_degrees": [62.8, 113.4, 165.9], "iao_charge": -0.35}, {"atom": "O210", "bonds_angstrom": {"N267": 1.384, "Si199": 1.683}, "bond_angles_degrees": [70.2], "iao_charge": -0.41, "iao_charge_in_the_clean_stack": -0.92}, {"atom": "Ga137", "bonds_angstrom": {"N124": 1.874, "N132": 1.893, "N121": 1.936}, "bond_angles_degrees": [110.6, 112.3, 121.4], "iao_charge": 1.0, "iao_charge_in_the_clean_stack": 0.98}, {"atom": "O151", "bonds_angstrom": {"Si191": 1.612, "Ga140": 1.882}, "bond_angles_degrees": [134.8], "iao_charge": -0.85, "iao_charge_in_the_clean_stack": -0.82}, {"atom": "Ga142", "bonds_angstrom": {"N135": 1.885, "N121": 1.896, "N126": 1.901}, "bond_angles_degrees": [115.2, 115.5, 118.1], "iao_charge": 1.0, "iao_charge_in_the_clean_stack": 0.99}, {"atom": "O154", "bonds_angstrom": {"Si178": 1.616, "Al144": 1.792}, "bond_angles_degrees": [137.7], "iao_charge": -0.92, "iao_charge_in_the_clean_stack": -0.86}, {"atom": "Si183", "bonds_angstrom": {"O212": 1.603, "O236": 1.61, "O249": 1.614, "O158": 1.719}, "bond_angles_degrees": [101.1, 104.5, 106.3, 107.5, 111.7, 125.5], "iao_charge": 1.83, "iao_charge_in_the_clean_stack": 1.84}], "new_bonds_angstrom": {"O158–Si183": 1.72, "Si199–N267": 1.78, "Si203–N267": 1.91, "O210–N267": 1.38}, "broken_bonds_angstrom": {"Ga137–O151": 2.6, "Ga142–O154": 2.84, "Si183–O210": 3.39}, "largest_move_of_a_host_atom_angstrom": {"within 5 Å": 1.28, "beyond": 0.51}, "hirshfeld_spins": {"N267": 0.59, "O210": 0.32}, "hyperfine_couplings_MHz": [{"atom": "O210", "isotope": "O-17", "isotropic": -33.2, "principal_values": [-154.9, 25.7, 29.7]}, {"atom": "N267", "isotope": "N-14", "isotropic": 35.8, "principal_values": [-1.6, 0.1, 108.9]}, {"atom": "Si199", "isotope": "Si-29", "isotropic": 28.6, "principal_values": [25.1, 29.3, 31.4]}, {"atom": "Si203", "isotope": "Si-29", "isotropic": 18.4, "principal_values": [16.7, 18.7, 19.8]}], "localised_orbitals": [{"eV": 1.43, "spin": "down", "filling": 0.0, "share_on_the_near_atoms": 0.99, "largest_shares": {"N267": 0.58, "O210": 0.3}}], "included_correction_for_periodic_images_eV": 1.02, "near_atoms_angstrom": {"N267": [0.06, 0.05, 0.15], "O210": [0.83, 0.16, 1.3], "Si199": [-0.08, -1.26, 1.35], "Si203": [-0.06, 1.68, -0.84], "O224": [0.46, 2.65, 0.33], "O235": [-1.61, 1.8, -1.26], "O221": [-2.5, 1.01, 0.96], "O223": [0.86, 1.75, -2.14], "O258": [0.7, -2.6, 1.2], "O237": [-1.21, -1.37, 2.42], "Si207": [-3.04, 1.49, -0.5], "O239": [-3.08, -1.69, -0.06], "O219": [2.12, -0.28, -2.96], "Si193": [0.36, 3.21, 1.87], "O222": [-1.07, 2.77, 2.43], "Si178": [2.09, 1.31, -3.15], "O212": [1.45, 2.63, 2.92], "O236": [3.7, 1.92, 1.99], "Si183": [2.84, 1.96, 3.35], "O249": [2.5, 0.69, 4.29], "O154": [1.91, 1.67, -4.71], "O158": [3.79, 3.03, 4.3], "Ga142": [-0.15, 2.1, -6.62], "Al144": [2.77, 1.38, -6.25], "N126": [1.13, 0.76, -7.04], "N135": [-1.95, 1.61, -6.94], "Si191": [3.73, 5.81, -3.23], "N121": [0.28, 3.91, -7.01], "Ga137": [2.09, 4.46, -6.59], "O151": [3.62, 5.61, -4.83], "N132": [3.32, 3.07, -6.95], "Ga140": [4.62, -4.87, -6.33], "N124": [2.87, -5.24, -7.12]}}, "change of HSE06's formation energy in a cell of twice the area, eV": -0.05}, {"charge": "+1", "formation_energy_eV": {"HSE06": 4.73, "HISS": 4.28, "r²SCAN": 5.22}, "in_HSE06": {"net_spin_moment_mu_B": 2, "atoms": [{"atom": "N267", "bonds_angstrom": {"Si199": 1.883, "Si203": 1.897}, "bond_angles_degrees": [154.7], "iao_charge": -0.3}, {"atom": "Ga137", "bonds_angstrom": {"N124": 1.873, "N132": 1.894, "N121": 1.937}, "bond_angles_degrees": [110.1, 112.4, 121.9], "iao_charge": 0.99, "iao_charge_in_the_clean_stack": 0.98}, {"atom": "O151", "bonds_angstrom": {"Si191": 1.615, "Ga140": 1.886}, "bond_angles_degrees": [133.8], "iao_charge": -0.85, "iao_charge_in_the_clean_stack": -0.82}, {"atom": "Ga142", "bonds_angstrom": {"N135": 1.887, "N121": 1.897, "N126": 1.901}, "bond_angles_degrees": [114.9, 115.3, 117.9], "iao_charge": 1.0, "iao_charge_in_the_clean_stack": 0.99}, {"atom": "O154", "bonds_angstrom": {"Si178": 1.62, "Al144": 1.803}, "bond_angles_degrees": [138.7], "iao_charge": -0.92, "iao_charge_in_the_clean_stack": -0.86}], "new_bonds_angstrom": {"Si199–N267": 1.88, "Si203–N267": 1.9}, "broken_bonds_angstrom": {"Ga137–O151": 2.58, "Ga142–O154": 2.77}, "largest_move_of_a_host_atom_angstrom": {"within 5 Å": 0.45, "beyond": 0.4}, "hirshfeld_spins": {"N267": 1.62}, "hyperfine_couplings_MHz": [{"atom": "N267", "isotope": "N-14", "isotropic": 30.7, "principal_values": [-13.7, 52.3, 53.4]}, {"atom": "Si199", "isotope": "Si-29", "isotropic": 23.5, "principal_values": [22.7, 23.6, 24.2]}, {"atom": "Si203", "isotope": "Si-29", "isotropic": 21.3, "principal_values": [20.6, 21.5, 21.9]}, {"atom": "O210", "isotope": "O-17", "isotropic": -7.9, "principal_values": [-19.3, -3.5, -1.0]}], "localised_orbitals": [{"eV": 0.98, "spin": "down", "filling": 0.0, "share_on_the_near_atoms": 0.99, "largest_shares": {"N267": 0.79}}, {"eV": 1.19, "spin": "down", "filling": 0.0, "share_on_the_near_atoms": 0.98, "largest_shares": {"N267": 0.78}}], "included_correction_for_periodic_images_eV": 0.26, "near_atoms_angstrom": {"N267": [-0.11, 0.08, 0.05], "Si199": [0.27, -1.0, 1.54], "Si203": [-0.23, 1.71, -0.9], "O210": [1.47, -0.07, 2.03], "O224": [0.25, 2.67, 0.3], "O258": [0.73, -2.45, 1.1], "O235": [-1.77, 1.83, -1.33], "O223": [0.73, 1.76, -2.18], "O221": [-2.57, 1.02, 0.92], "O237": [-1.01, -1.16, 2.47], "O239": [-3.07, -1.74, -0.11], "O219": [2.13, -0.24, -2.82], "Si207": [-3.17, 1.47, -0.53], "Si193": [0.12, 3.22, 1.86], "Si183": [2.18, 1.2, 2.81], "O212": [1.07, 2.36, 2.83], "Si178": [2.0, 1.31, -3.15], "O222": [-1.38, 2.96, 2.32], "O154": [1.81, 1.56, -4.74], "Ga142": [-0.15, 2.09, -6.63], "Al144": [2.76, 1.36, -6.26], "N126": [1.13, 0.76, -7.07], "N135": [-1.94, 1.61, -6.94], "Si191": [4.14, -5.64, -3.24], "N121": [0.29, 3.9, -7.01], "O151": [3.59, 5.61, -4.83], "Ga137": [2.09, 4.47, -6.59], "N132": [3.31, 3.06, -6.94], "Ga140": [4.62, -4.87, -6.33], "N124": [2.87, -5.24, -7.13]}}, "change of HSE06's formation energy in a cell of twice the area, eV": -0.01, "higher_forms_without_the_electronic_search": {"r²SCAN": [{"eV_higher": 0.47, "net_spin_moment_mu_B": 0, "new_bonds_angstrom": {"O158–Si183": 1.74, "Si199–N267": 1.71, "Si203–N267": 1.75, "O210–N267": 1.64}, "broken_bonds_angstrom": {"Si183–O210": 3.1}}, {"eV_higher": 0.88, "net_spin_moment_mu_B": 0, "new_bonds_angstrom": {"Si199–N267": 1.72, "Si203–N267": 1.81, "O210–N267": 1.75}}]}}, {"charge": "0", "formation_energy_eV": {"HSE06": 5.06, "HISS": 5.14, "r²SCAN": 4.98}, "in_HSE06": {"net_spin_moment_mu_B": 1, "atoms": [{"atom": "N267", "bonds_angstrom": {"Si199": 1.726, "Si203": 1.729}, "bond_angles_degrees": [152.3], "iao_charge": -0.8}], "new_bonds_angstrom": {"Si199–N267": 1.73, "Si203–N267": 1.73}, "largest_move_of_a_host_atom_angstrom": {"within 5 Å": 0.15, "beyond": 0.09}, "hirshfeld_spins": {"N267": 0.77}, "hyperfine_couplings_MHz": [{"atom": "N267", "isotope": "N-14", "isotropic": 29.9, "principal_values": [-10.9, -9.8, 110.4]}, {"atom": "Si199", "isotope": "Si-29", "isotropic": 39.3, "principal_values": [36.4, 40.6, 40.9]}, {"atom": "Si203", "isotope": "Si-29", "isotropic": 37.3, "principal_values": [34.9, 38.4, 38.8]}, {"atom": "O210", "isotope": "O-17", "isotropic": -14.8, "principal_values": [-34.9, -4.8, -4.7]}], "localised_orbitals": [{"eV": -0.45, "spin": "up", "filling": 1.0, "share_on_the_near_atoms": 0.65, "largest_shares": {"N267": 0.45}}, {"eV": 0.0, "spin": "down", "filling": 1.0, "share_on_the_near_atoms": 0.97, "largest_shares": {"N267": 0.72}}, {"eV": 3.01, "spin": "down", "filling": 0.0, "share_on_the_near_atoms": 0.98, "largest_shares": {"N267": 0.75}}], "included_correction_for_periodic_images_eV": 0.0, "near_atoms_angstrom": {"N267": [0.0, 0.0, 0.0], "Si199": [0.21, -0.96, 1.42], "Si203": [-0.2, 1.52, -0.81], "O210": [1.45, -0.18, 2.11], "O224": [0.29, 2.66, 0.26], "O235": [-1.75, 1.71, -1.28], "O258": [0.65, -2.5, 1.18], "O223": [0.68, 1.72, -2.17], "O237": [-1.09, -1.13, 2.4], "O221": [-2.79, 0.94, 0.92], "Si207": [-3.19, 1.43, -0.57], "Si193": [0.09, 3.14, 1.81], "O239": [-3.2, -1.77, -0.17], "Si183": [2.11, 1.13, 2.79], "O212": [0.99, 2.29, 2.84], "O219": [2.05, -0.23, -3.21], "O222": [-1.44, 2.89, 2.22]}}, "change of HSE06's formation energy in a cell of twice the area, eV": 0.0}, {"charge": "−1", "formation_energy_eV": {"HSE06": 7.64, "HISS": 8.31, "r²SCAN": 7.0}, "in_HSE06": {"net_spin_moment_mu_B": 0, "atoms": [{"atom": "N267", "bonds_angstrom": {"Si203": 1.626, "Si199": 1.63}, "bond_angles_degrees": [150.0], "iao_charge": -1.23}], "new_bonds_angstrom": {"Si199–N267": 1.63, "Si203–N267": 1.63}, "largest_move_of_a_host_atom_angstrom": {"within 5 Å": 0.22, "beyond": 0.09}, "localised_orbitals": [{"eV": 2.11, "spin": "both", "filling": 1.0, "share_on_the_near_atoms": 0.98, "largest_shares": {"N267": 0.73}}, {"eV": 2.31, "spin": "both", "filling": 1.0, "share_on_the_near_atoms": 0.99, "largest_shares": {"N267": 0.73}}], "included_correction_for_periodic_images_eV": 0.24, "near_atoms_angstrom": {"N267": [-0.04, -0.03, -0.02], "Si203": [-0.2, 1.41, -0.75], "Si199": [0.22, -0.91, 1.34], "O210": [1.47, -0.3, 2.24], "O224": [0.25, 2.7, 0.22], "O235": [-1.75, 1.76, -1.28], "O258": [0.64, -2.5, 1.17], "O223": [0.66, 1.69, -2.18], "O237": [-1.06, -1.12, 2.41], "O221": [-2.84, 0.93, 0.92], "Si207": [-3.16, 1.44, -0.58], "Si193": [0.07, 3.11, 1.77], "Si183": [2.08, 1.07, 2.78], "O239": [-3.22, -1.8, -0.19], "O212": [0.96, 2.23, 2.81], "O222": [-1.45, 2.87, 2.23], "O219": [2.08, -0.23, -3.31]}}, "change of HSE06's formation energy in a cell of twice the area, eV": -0.01}], "to_add_to_HSE06's_formation_energies_eV": {"with O from amorphous SiO₂ that is in equilibrium with the element Si": -4.29}, "HSE06's levels beyond that range, without the electronic search, eV": {"+3/+2": -2.02}, "charges_tried_and_not_held": {"HSE06": {"+5": "a hole lay in the stack's own filled states, wholly or in part"}, "r²SCAN": {"+5": "a hole lay in the stack's own filled states, wholly or in part", "+3": "a hole lay in the stack's own filled states, wholly or in part"}}, "agreement_of_the_functionals": {"formation_energies_of_one_sign": "4 of 4"}, "run_times": ["r²SCAN relaxation in our DFT code (266 atoms): 43 s on 16 vCPUs (AMD EPYC).", "search of the defect's forms with the learned potential PET-MAD, 2 runs (266 atoms): 160 to 226 s each on 16 vCPUs (Intel Xeon).", "r²SCAN single point with a search for lower states in our DFT code (266 atoms): 146 s on 16 vCPUs (AMD EPYC).", "r²SCAN rough single points on the proposed forms in our DFT code (266 atoms): 169 s on 16 vCPUs (AMD EPYC 9755).", "r²SCAN relaxation in our DFT code, 26 runs (266 atoms): 13 to 44 s each on one H100.", "relaxations with a learned potential, and not DFT, 6 runs (266 atoms): 9 to 21 s each on one shared H100.", "r²SCAN single point with a search for lower states in our DFT code, 4 runs (266 atoms): 12 to 37 s each on one H100.", "HSE06 relaxation in our DFT code, 15 runs (266 to 532 atoms): 16 to 116 s each on one H100.", "HSE06 single point with a search for lower states in our DFT code (266 atoms): 35 s on one H200.", "HSE06 single point with a search for lower states in our DFT code, 9 runs (266 atoms): 44 to 164 s each on one H100.", "HISS single point with a search for lower states in our DFT code, 5 runs (266 atoms): 54 to 108 s each on one H100.", "TASK single point with a search for lower states in our DFT code, 4 runs (266 atoms): 13 to 53 s each on one H100.", "TASK single point with a search for lower states in our DFT code (266 atoms): 122 s on 16 vCPUs (AMD EPYC).", "HSE06 relaxation in our DFT code (532 atoms): 41 s on one H200."]}